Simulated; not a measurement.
{"title": "The residual resistivity of Ta (bcc) with Ge on sites of Ta, 3.0 for each 100 of all its sites", "composition, at.%": {"Ta": 97.0, "Ge": 3.0}, "the perfect crystal": "Ta (bcc), Im-3m (229)", "series": ["The residual resistivity of Ta (bcc) with Ge on sites of Ta", "The residual resistivity of Ta (bcc) with defects, about 3 for each 100 of all the crystal's sites", "The residual resistivity of metals with Ge on sites of the host, about 3 for each 100 of all the crystal's sites"], "method": "The Kubo–Greenwood formula, summed by our own script on the levels and velocities of plane-wave PAW DFT in VASP 6.6.1, in r²SCAN, PBEsol and LDA, all on structures that PBEsol relaxed at 400 eV on 2×2×2 k-points. Each method has one self-consistent run on each cell, on 8 other inequivalent k-points, at 400 eV, with a Gaussian smearing of 0.1 eV and the PBE PAW datasets Ge and Ta. The runs have no spin, and no moments were tried. A periodic cell conducts perfectly by itself, so each one's conductivity, as a mean over directions, was summed with an added scattering rate η of 0.1 to 0.5 eV (a Lorentzian's half width), and fitted to 1/(ρ + aη) + cη. The result is the cells' mean ρ, and the extrapolation is our own. The atoms are at rest, so it leaves out phonons, as well as grain boundaries, surfaces, spin–orbit coupling and localisation beyond the cell.", "structures found by": "Three supercells of different shapes each had 200 Ta sites. In each, 6 random Ta atoms were replaced by Ge. Each cell was shaken and relaxed on the learned potential PET-MAD, and PBEsol then relaxed its atoms and its cell. The disorder is frozen in, and wasn't annealed. We didn't calculate whether the crystal would hold so much, or would hold it in this form, so a real film may instead have other defects, clusters or a second phase.", "our tests": "We compared about 680 of our results with about 3 defects for each 100 sites, in PBEsol, with the dilute limit by another method and program, which they needn't match exactly. In hosts with ample carriers, about 530 defects with no spin gave a median of 0.99 times that limit, with four fifths between 0.78 and 1.22 times, and all between 0.3 and 2.5. Another 70 weak scatterers, whose limit is under 5 µΩ·cm, gave 0.8 to 2.3 times, and 34 that were run with spin 0.2 to 1.9. In semimetals and other hosts with few carriers, 46 gave 0.1 to 3.3 times. That leaves out the cases that we call unresolved and ten whose guests lay in another place, and no larger amount was compared. The functionals share these errors, so their spread is no bound on them.", "lab check": "This method narrowly passed its lab check on crystals. r²SCAN (or PBEsol, for three with moments) was off by a factor of 1.32 on average, where our limit for passing is 1.35, against the measured residual resistivities of 21 crystals with 2 to 26% of vacancies or solutes. It gave 0.6 to 1.3 times the measured value, but 3.5 times for one nitride whose perfect crystal is unstable. It put in the right order all ten pairs that differ only in amount, and whose measured values differ by over 20%. None had interstitials or exchanged atoms, and none was of NiAl, TiN, Ru, Mo, Rh or Ir.", "results": {"r²SCAN": {"the residual resistivity, in µΩ·cm": 17.0, "the same from each cell alone, µΩ·cm": [17.2, 18.6, 15.2], "the same from η of 0.2 to 0.6 eV, µΩ·cm": 17.5, "the same for the perfect crystal, which should give zero, µΩ·cm": 0.0, "states at the Fermi level, per eV and atom": 1.1, "the perfect crystal's states there": 1.2}, "PBEsol": {"the residual resistivity, in µΩ·cm": 16.9, "the same from each cell alone, µΩ·cm": [17.6, 18.4, 14.7], "the same from η of 0.2 to 0.6 eV, µΩ·cm": 17.4, "the same for the perfect crystal, which should give zero, µΩ·cm": 0.0, "states at the Fermi level, per eV and atom": 1.2, "the perfect crystal's states there": 1.3}, "LDA": {"the residual resistivity, in µΩ·cm": 17.0, "the same from each cell alone, µΩ·cm": [18.0, 18.4, 14.5], "the same from η of 0.2 to 0.6 eV, µΩ·cm": 17.4, "the same for the perfect crystal, which should give zero, µΩ·cm": 0.0, "states at the Fermi level, per eV and atom": 1.2, "the perfect crystal's states there": 1.3}}, "the methods' range, as % of their mean": 1, "the resistivity over the number of defects for each 100 of all the sites, µΩ·cm": {"r²SCAN": 5.7, "PBEsol": 5.6, "LDA": 5.7}, "each element's rough share of the states at the Fermi level within the atoms' spheres, in r²SCAN, %": {"Ta": 100, "Ge": 0}, "the relaxed cells, in PBEsol": {"density, g/cm³": 16.9, "the perfect crystal's density, g/cm³": 17.1, "swelling over the perfect crystal with as many sites, % by volume (unsure by 0.5 points or more)": -0.4, "the largest principal strain of any cell against the perfect crystal, at equal volumes, % (unsure by up to 2 points)": 0.3, "rms move of the atoms from their sites, Å": 0.03, "shortest and typical distance from an atom of the first element to the nearest of the second, Å": {"Ge–Ge": [3.17, 4.76], "Ge–Ta": [2.73, 2.8], "Ta–Ta": [2.76, 2.81]}}, "the first cell": {"vectors, Å": [[-3.267, -6.529, -13.068], [3.248, -13.075, 6.547], [-14.712, -1.656, 4.915]], "atoms, Å": [["Ge", -8.2, -11.43, -4.9], ["Ge", -9.81, -16.35, 0.02], ["Ge", -4.93, -11.44, 1.64], ["Ge", -13.06, -6.55, 3.25], ["Ge", -9.95, -3.43, 3.43], ["Ge", -8.1, -1.56, 1.57], ["Ta", -9.81, -19.61, -3.25], ["Ta", -8.18, -17.99, -4.88], ["Ta", -6.56, -16.34, -6.53], ["Ta", -6.55, -19.62, -3.25], ["Ta", -4.92, -17.97, -4.9], ["Ta", -3.28, -16.34, -6.52], ["Ta", -1.64, -14.71, -8.15], ["Ta", -1.64, -17.98, -4.89], ["Ta", -14.72, -14.73, -4.87], ["Ta", -13.07, -13.1, -6.5], ["Ta", -14.71, -18.0, -1.61], ["Ta", -13.09, -16.36, -3.24], ["Ta", -11.44, -14.72, -4.87], ["Ta", -9.82, -13.1, -6.53], ["Ta", -8.19, -11.44, -8.16], ["Ta", -6.55, -9.8, -9.79], ["Ta", -4.9, -8.17, -11.42], ["Ta", -13.09, -19.62, 0.03], ["Ta", -11.46, -18.0, -1.62], ["Ta", -9.81, -16.35, -3.26], ["Ta", -8.19, -14.7, -4.88], ["Ta", -6.55, -13.08, -6.54], ["Ta", -4.92, -11.44, -8.16], ["Ta", -3.28, -9.81, -9.79], ["Ta", -8.18, -18.01, -1.64], ["Ta", -6.56, -16.34, -3.26], ["Ta", -4.93, -14.71, -4.89], ["Ta", -3.3, -13.07, -6.52], ["Ta", -1.64, -11.44, -8.12], ["Ta", -4.93, -17.97, -1.62], ["Ta", -3.29, -16.34, -3.26], ["Ta", -1.66, -14.7, -4.88], ["Ta", 0.0, -16.34, -3.26], ["Ta", -16.35, -9.83, -6.5], ["Ta", -14.7, -8.16, -8.15], ["Ta", -14.72, -11.46, -4.87], ["Ta", -13.07, -9.83, -6.51], ["Ta", -11.47, -8.19, -8.19], ["Ta", -14.7, -14.73, -1.6], ["Ta", -13.09, -13.08, -3.25], ["Ta", -11.45, -11.45, -4.9], ["Ta", -9.84, -9.8, -6.56], ["Ta", -8.2, -8.18, -8.17], ["Ta", -6.55, -6.54, -9.8], ["Ta", -13.08, -16.36, 0.02], ["Ta", -11.46, -14.72, -1.61], ["Ta", -9.82, -13.09, -3.24], ["Ta", -6.54, -9.8, -6.54], ["Ta", -4.91, -8.16, -8.17], ["Ta", -3.27, -6.54, -9.8], ["Ta", -11.46, -18.01, 1.66], ["Ta", -8.19, -14.71, -1.64], ["Ta", -6.54, -13.06, -3.25], ["Ta", -4.92, -11.44, -4.9], ["Ta", -3.29, -9.8, -6.51], ["Ta", -16.34, -9.82, -3.24], ["Ta", -8.18, -18.0, 1.65], ["Ta", -6.56, -16.34, 0.01], ["Ta", -4.93, -14.72, -1.62], ["Ta", -3.3, -13.07, -3.24], ["Ta", -1.63, -11.44, -4.88], ["Ta", -3.28, -16.33, 0.01], ["Ta", -1.64, -14.71, -1.63], ["Ta", 0.0, -13.08, -3.25], ["Ta", -0.01, -16.34, 0.02], ["Ta", -14.7, -8.18, -4.9], ["Ta", -13.07, -6.56, -6.55], ["Ta", -14.71, -11.46, -1.61], ["Ta", -13.06, -9.82, -3.24], ["Ta", -11.45, -8.18, -4.9], ["Ta", -9.81, -6.55, -6.54], ["Ta", -13.08, -13.09, 0.03], ["Ta", -11.44, -11.46, -1.61], ["Ta", -9.83, -9.8, -3.25], ["Ta", -8.18, -8.18, -4.9], ["Ta", -6.55, -6.55, -6.53], ["Ta", -4.91, -4.9, -8.16], ["Ta", -13.08, -16.36, 3.3], ["Ta", -11.45, -14.71, 1.67], ["Ta", -9.81, -13.07, 0.02], ["Ta", -8.19, -11.45, -1.61], ["Ta", -6.54, -9.81, -3.24], ["Ta", -4.92, -8.17, -4.89], ["Ta", -3.27, -6.53, -6.53], ["Ta", -9.82, -16.36, 3.29], ["Ta", -8.17, -14.7, 1.65], ["Ta", -6.58, -13.08, -0.01], ["Ta", -4.92, -11.44, -1.62], ["Ta", -3.3, -9.81, -3.25], ["Ta", -1.66, -8.18, -4.9], ["Ta", -6.56, -16.34, 3.27], ["Ta", -4.94, -14.71, 1.62], ["Ta", -3.28, -13.08, 0.0], ["Ta", -1.65, -11.44, -1.62], ["Ta", -14.72, -11.45, 1.67], ["Ta", -1.65, -14.71, 1.65], ["Ta", -0.02, -13.07, 0.01], ["Ta", 1.62, -14.7, 1.64], ["Ta", -16.35, -6.56, -3.25], ["Ta", -14.7, -8.18, -1.61], ["Ta", -13.07, -6.55, -3.28], ["Ta", -13.08, -9.82, 0.03], ["Ta", -11.45, -8.17, -1.59], ["Ta", -9.8, -6.56, -3.26], ["Ta", -8.19, -4.91, -4.91], ["Ta", -13.09, -13.1, 3.3], ["Ta", -11.46, -11.45, 1.66], ["Ta", -9.79, -9.81, 0.01], ["Ta", -8.19, -8.16, -1.63], ["Ta", -6.56, -6.54, -3.27], ["Ta", -4.91, -4.9, -4.89], ["Ta", -11.44, -14.73, 4.91], ["Ta", -9.8, -13.09, 3.28], ["Ta", -8.18, -11.45, 1.66], ["Ta", -6.57, -9.79, 0.0], ["Ta", -4.92, -8.16, -1.61], ["Ta", -3.27, -6.53, -3.26], ["Ta", -1.62, -4.89, -4.89], ["Ta", -9.8, -16.36, 6.58], ["Ta", -8.18, -14.73, 4.93], ["Ta", -6.55, -13.08, 3.3], ["Ta", -3.28, -9.8, 0.0], ["Ta", -1.64, -8.16, -1.63], ["Ta", -4.91, -14.7, 4.91], ["Ta", -3.29, -13.09, 3.28], ["Ta", -1.65, -11.44, 1.64], ["Ta", -0.01, -9.8, 0.01], ["Ta", -1.65, -14.72, 4.91], ["Ta", -0.02, -13.08, 3.27], ["Ta", -13.06, -13.11, 6.56], ["Ta", -14.69, -4.92, -1.61], ["Ta", -14.74, -8.2, 1.65], ["Ta", -13.09, -6.56, 0.01], ["Ta", -11.45, -4.92, -1.64], ["Ta", -13.09, -9.83, 3.29], ["Ta", -11.43, -8.19, 1.64], ["Ta", -9.82, -6.52, 0.02], ["Ta", -8.18, -4.9, -1.62], ["Ta", -6.55, -3.26, -3.27], ["Ta", -11.45, -11.45, 4.92], ["Ta", -9.81, -9.83, 3.29], ["Ta", -8.2, -8.16, 1.66], ["Ta", -6.55, -6.53, 0.01], ["Ta", -4.93, -4.91, -1.64], ["Ta", -3.26, -3.27, -3.27], ["Ta", -11.43, -14.75, 8.21], ["Ta", -9.8, -13.09, 6.56], ["Ta", -8.19, -11.44, 4.91], ["Ta", -6.57, -9.8, 3.29], ["Ta", -4.93, -8.16, 1.64], ["Ta", -3.28, -6.54, 0.01], ["Ta", -1.65, -4.9, -1.62], ["Ta", -8.16, -14.76, 8.22], ["Ta", -6.57, -13.09, 6.55], ["Ta", -4.92, -11.44, 4.91], ["Ta", -3.28, -9.79, 3.28], ["Ta", -1.66, -8.18, 1.65], ["Ta", -0.02, -6.55, 0.02], ["Ta", -3.26, -13.03, 6.49], ["Ta", -1.64, -11.43, 4.89], ["Ta", -0.02, -9.81, 3.28], ["Ta", -0.01, -13.08, 6.54], ["Ta", 1.63, -11.46, 4.91], ["Ta", -14.7, -4.91, 1.65], ["Ta", -11.42, -4.89, 1.6], ["Ta", -9.78, -3.25, -0.01], ["Ta", -13.09, -9.84, 6.55], ["Ta", -11.45, -8.19, 4.93], ["Ta", -9.86, -6.52, 3.3], ["Ta", -8.21, -4.89, 1.67], ["Ta", -6.55, -3.29, 0.01], ["Ta", -11.44, -11.48, 8.19], ["Ta", -9.81, -9.84, 6.57], ["Ta", -8.21, -8.17, 4.91], ["Ta", -6.55, -6.53, 3.28], ["Ta", -4.93, -4.88, 1.63], ["Ta", -3.28, -3.27, 0.0], ["Ta", -1.64, -1.64, -1.64], ["Ta", -9.8, -13.11, 9.82], ["Ta", -8.17, -11.47, 8.2], ["Ta", -6.55, -9.82, 6.53], ["Ta", -4.93, -8.18, 4.9], ["Ta", -3.29, -6.54, 3.28], ["Ta", -1.65, -4.91, 1.64], ["Ta", 0.0, -3.28, 0.01], ["Ta", -1.63, -8.18, 4.91], ["Ta", -0.01, -6.55, 3.27], ["Ta", -13.04, -3.33, 3.3], ["Ta", -13.11, -6.59, 6.6], ["Ta", -11.51, -5.0, 5.02], ["Ta", -8.17, -4.93, 4.91], ["Ta", -6.54, -3.27, 3.27], ["Ta", -4.91, -1.63, 1.62], ["Ta", -14.69, -1.68, 4.91]]}, "run_times": ["relaxations with the learned potential PET-MAD, and not DFT, 4 runs (200 atoms): 29 to 104 s each on 4 vCPUs (AMD EPYC).", "PBEsol relaxation, in VASP, 8 runs (200 atoms): 259 to 4,446 s each on 32 vCPUs (AMD EPYC, Intel Xeon).", "r²SCAN single point with optical matrix elements, in VASP, 6 runs (200 atoms): 2,285 to 4,388 s each on 32 vCPUs (AMD EPYC, Intel Xeon).", "PBEsol single point with optical matrix elements, in VASP, 6 runs (200 atoms): 925 to 3,707 s each on 32 vCPUs (AMD EPYC, Intel Xeon).", "LDA single point with optical matrix elements, in VASP, 6 runs (200 atoms): 1,363 to 2,931 s each on 32 vCPUs (AMD EPYC, Intel Xeon)."]}